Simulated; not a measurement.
{"formula": "Pb3(AsO4)2", "space_group": "R-3m", "property": "surface energy and band edges", "of": {"face": "(1 0 -1 4)", "termination": "O, with 2 O at 0.98 Å, As at 1.17 Å and Pb at 1.91 Å beneath it as cut"}, "method": {"name": "r²SCAN on a slab, with HSE06 for the band edges that are marked so", "program": "dft", "known_error": "In our tests on ten faces, ionisation energies were on average 0.4 eV off in HSE06 and 0.8 in r²SCAN, and up to 1.1 and 1.7 too low (MgO), and seven faces' affinities 0.3 and 0.4 eV off on average, and up to 0.9 and 1.2; the surface energy is untested."}, "notes": ["The band edges are the crystal's own, and leave out the face's states in the gap.", "The cut isn't flat, but goes round some atoms.", "The cut breaks 11.2 Pb–O (2.34 to 2.62 Å) bonds per nm², besides 11.2 Pb–O (2.77 to 2.88 Å) contacts, for the two new faces together.", "The slab is bare and stoichiometric. A learned potential (PET-OMat) chose its cut and starting positions, from which r²SCAN relaxed it, with its middle held. A reconstruction may have been missed.", "The remaining notes are on the crystal's structure and ground state.", "The gap in r²SCAN is typically 20 to 30% too narrow, by our tests.", "With spin–orbit coupling a gap in r²SCAN is usually too narrow, so it needn't be nearer the real one than the gap without."], "caution": "Some of these results are doubtful; see the notes after them.", "values": {"surface_energy_J_per_m2": null, "ionisation_energy_eV": 7.33, "electron_affinity_eV": 3.81, "ionisation_energy_hse06_eV": 7.89, "electron_affinity_hse06_eV": 3.62, "gap_at_face_eV": 3.33, "empty_surface_states_below_conduction_bottom_eV": 0.19, "tensile_surface_stress_averaged_over_directions_N_per_m": 0.0, "outer_atoms_move_out_from_slab_middle_A": {"O": -0.62}}, "structure": {"cell": {"a": 5.658, "c": 20.4}, "sites": [["Pb", "3a", 0, 0, 0], ["Pb", "6c", 0, 0, 0.2069], ["As", "6c", 0, 0, 0.4044], ["O", "6c", 0, 0, 0.3219], ["O", "18h", 0.1703, 0.8297, 0.0989]], "relaxed_in": "r²SCAN", "starting_structure": "a calculated one from the Materials Cloud three-dimensional crystals database, as copied in the data set Massive Atomic Diversity", "slab": {"atoms": 65, "thickness_A": 17.7, "surface_cell": {"a": 5.66, "b": 9.43, "gamma": 90.0}}}, "ground_state": {"method": "r²SCAN", "program": "dft", "energy_above_hull_meV_per_atom": 22, "magnetic_order": "none"}, "notes_on_the_results": {"notes": ["Relaxed in a learned potential, the crystal would itself distort in this face's cell. That may have lowered the surface energy by up to 0.07 J/m², so it isn't given as a value. The slab's free planes may have distorted too, so its other values are less sure.", "The values leave out spin–orbit coupling, which takes the crystal's gap from 3.52 to 3.13 eV, and can move both band edges.", "The remaining notes are on the crystal's structure and ground state.", "The crystal lies 22 meV per atom above another structure of this formula, a measured one (COD 8103732) in space group P2_1/c."]}, "run_times": {"this_property": ["The learned potential PET-OMat, first guess at the structure, which DFT may not use (13 atoms): 18 s on 4 vCPUs (Intel Xeon).", "The learned potential PET-OMat, screening and relaxations of candidate slabs, 3 runs (at most 128 atoms): from 2.5 min (1 face) to 10 min (13 faces) on 16 vCPUs (AMD EPYC), summing to 18 min.", "r²SCAN relaxation in a fixed cell, 4 runs (cell with vacuum): from 40 s (104 atoms, 3 k-points, 13 steps) to 81 s (65 atoms, 3 k-points, 14 steps) on 16 vCPUs, summing to 3.8 min.", "r²SCAN single point, 7 runs: from 12 s (65 atoms, 12 k-points, cell with vacuum) to 12 min (104 atoms, 40 k-points, cell with vacuum) on 16 vCPUs, summing to 20 min.", "r²SCAN single point, 3 runs: from 12 s (13 atoms, 96 k-points) to 60 s (39 atoms, 6 k-points, cell with vacuum) on 4 vCPUs (Intel Xeon), summing to 87 s.", "r²SCAN single point with band energies, 2 runs (cell with vacuum): 64 s (65 atoms, 12 k-points, bands at 18 k-points) and 3.4 min (104 atoms, 8 k-points, bands at 22 k-points) on 16 vCPUs (Intel Xeon).", "r²SCAN single point with band energies, 2 runs (13 atoms, bands at 1 k-point): 4 s (36 k-points) and 5 s (49 k-points) on 4 vCPUs (Intel Xeon).", "HSE06 single point with band energies (13 atoms, 36 k-points, bands at 4 k-points): 20 s on 16 vCPUs (Intel Xeon).", "HSE06 single point (39 atoms, 6 k-points, cell with vacuum): 1.7 min on 16 vCPUs (Intel Xeon).", "Together these used 13 vCPU-hours.", "These runs were for 3 cuts of its faces together."]}}